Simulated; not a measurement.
{"formula": "V3Mo2Pd", "space_group": "P4/mmm", "property": "relaxed structure and formation energy", "method": {"name": "r²SCAN", "program": "dft", "known_error": "On magnetic metals in our tests, it missed measured formation enthalpies by 0.08 eV per atom and volumes by 2% on average. Its competing phases and elements may have used any of our builds. Put on one zero, their energies agreed within 0.13 meV per atom in nine of ten, but about one magnetic run in fifty ended in another state."}, "notes": ["A learned potential took the relaxation's first steps, and DFT finished it. No distortion of lower symmetry was looked for, except any that an order of spins or orbitals brings, so the crystal may be unstable against one.", "The hull is built from a list of measured and predicted phases of these elements, in the same method. Most of those were relaxed by a learned potential and then loosely by DFT, which in a few left the potential's cell as it was.", "In our tests the cohesive energies of 22 transition metals missed by 0.4 eV per atom on average, and a compound carries its elements' errors in proportion.", "The states at the Fermi level are averaged over about 0.1 eV.", "A label such as V1 counts that element's sites, in the structure's order.", "The formation energy is relative to bcc V, bcc Mo and fcc Pd (ferromagnetic in r²SCAN, unlike the real metal; the moments lower that metal by about 10 meV per Pd atom).", "Our list of phases has no other structure of this formula, so none was compared.", "r²SCAN can give a metal moments that are too large, or that the real one lacks, and can choose the wrong order."], "values": {"formation_energy_eV_per_atom": -0.124, "energy_above_hull_meV_per_atom": 50, "cohesive_energy_eV_per_atom": 5.02, "band_gap_eV": 0.0, "states_at_fermi_level_per_eV_per_atom": 0.73, "unenhanced_sommerfeld_coefficient_mJ_per_K2_per_mol_of_atoms": 1.71, "density_g_per_cm3": 8.66, "volume_Å3_per_atom": 14.42, "magnetic_order": "antiferromagnetic", "kind_of_order_is_decided_in_this_method": true, "net_moment_μB_per_formula_unit": 0.0, "dimensions_of_bonding": 3, "is_polar": false, "nearest_neighbours_Å": {"V–Mo": 2.59, "V–Pd": 2.71}, "neighbours": {"V1": "8 Mo at 2.66 Å and 6 V (2 at 2.95 and 4 at 3.08 Å)", "V2": "4 Mo at 2.59 Å, 4 Pd at 2.71 Å and 6 V (1 at 2.95, 4 at 3.08 and 1 at 3.23 Å)", "Mo": "8 V (4 at 2.59 and 4 at 2.66 Å), 1 Pd at 3.03 Å and 5 Mo (1 at 3.07 and 4 at 3.08 Å)", "Pd": "8 V at 2.71 Å, 2 Mo at 3.03 Å and 4 Pd at 3.08 Å"}, "lowest_mixture_of_other_formulas": [{"formula": "V4Mo5", "space_group": "C2/m", "share_of_atoms": 0.6, "formation_energy_eV_per_atom": -0.135, "structure_is_from": "OQMD"}, {"formula": "V3Pd2", "space_group": "I4/mmm", "share_of_atoms": 0.375, "formation_energy_eV_per_atom": -0.228, "structure_is_from": "OQMD"}, {"formula": "VPd2", "space_group": "Immm", "share_of_atoms": 0.025, "formation_energy_eV_per_atom": -0.314, "structure_is_from": "the Materials Project"}], "energy_above_that_mixture_meV_per_atom": 50}, "structure": {"cell": {"a": 3.078, "c": 9.129}, "sites": [["V", "1a", 0, 0, 0], ["V", "2g", 0, 0, 0.3229], ["Mo", "2h", 0.5, 0.5, 0.1683], ["Pd", "1d", 0.5, 0.5, 0.5]], "relaxed_in": "r²SCAN", "before_relaxation": {"source": "a calculated one from the Alexandria database", "space_group": "P4/mmm", "cell": {"a": 3.098, "c": 9.145}, "sites": [["V", "1a", 0, 0, 0], ["V", "2g", 0, 0, 0.3218], ["Mo", "2h", 0.5, 0.5, 0.1696], ["Pd", "1d", 0.5, 0.5, 0.5]]}}, "run_times": {"relaxation_and_ground_state": ["The learned potential PET-OMat, first guess at the structure, which DFT may not use (6 atoms): 12 s on 4 vCPUs (AMD EPYC).", "r²SCAN single point, 16 runs: from 7 s (6 atoms, 486 k-points, light settings) to 32 s (12 atoms, 294 k-points, spin-polarised, light settings) on 4 vCPUs (AMD EPYC), summing to 4.7 min.", "r²SCAN single point, 2 runs (spin-polarised): 18 s (12 atoms, 512 k-points) and 39 s (24 atoms, 192 k-points, light settings) on 16 vCPUs (AMD EPYC).", "r²SCAN relaxation, 2 runs (spin-polarised, 5 steps): 8 s (6 atoms, 432 k-points) and 24 s (12 atoms, 242 k-points) on 16 vCPUs (AMD EPYC).", "r²SCAN single point, 3 runs (12 atoms, spin-polarised, light settings): from 42 s (243 k-points) to 3.1 min (324 k-points) on 4 vCPUs (AMD EPYC), summing to 4.6 min.", "r²SCAN single point, 2 runs (12 atoms, spin-polarised, light settings): 68 s (400 k-points) and 73 s (300 k-points) on 16 vCPUs (AMD EPYC).", "r²SCAN single point with band energies (12 atoms, 512 k-points, bands at 162 k-points, spin-polarised): 35 s on 16 vCPUs (AMD EPYC).", "Together these used 1.8 vCPU-hours."]}}